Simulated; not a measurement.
{"material": "amorphous Ti₀.₈Al₀.₂O₁.₉ on GaAs", "family": "amorphous insulators on silicon, germanium and other cubic channels", "design": {"channel": "GaAs", "host": "Ti", "guest": "Al", "share": 0.2, "nitrogen": 0}, "what": "one periodic stack of amorphous Ti₀.₈Al₀.₂O₁.₉ and GaAs(001), with two interfaces", "formula": "Al10Ga48Ti40As40O107", "method": "A stack is periodic, with two abrupt interfaces on GaAs(001), and has no native oxide, interlayer, hydrogen or fixed charge. Both of the channel's faces end in Ga. The insulator has just enough extra anions to take the electrons of the faces' cut bonds. The insulator was melted and quenched between the faces by the learned potential PET-MAD, with every mass set to 25 u, under restraints that keep the channel whole, its back bonds free of anions, the anions apart and the film unpolarised. Then r²SCAN relaxed it for up to about eight steps at one k-point, with the channel's inner planes held, and lined up the two sides by the potentials at their atoms. The insulator's edges are medians over 6 cells of the glass alone, which PET-MAD quenched and r²SCAN relaxed. They are from PBE0 with 1/ε∞ of exact exchange, in one snapshot of PET-MAD's zero-point and 300 K vibrations. The channel's edges are HSE06's at r²SCAN's lattice, with the valence edge raised as spin–orbit coupling raises r²SCAN's. The code is our DFT code, but for the channel's lattice and spin–orbit shift and the glass's ε∞, which are VASP's.", "check_against_measurements": {"summary": "This method failed its check, against internal photoemission from one group on 12 channels and photoemission from seven groups on silicon. Between channels, a change in the insulator's conduction edge over the channel's valence edge was 0.68 eV off (root mean square), where 0.5 was allowed and predicting no change gives 0.70. A change of insulator was 0.69 eV off for electrons, against 0.64, and 0.87 for holes, against 0.92. Without silica, both were about twice as far off as predicting no change. Against internal photoemission, the conduction edges of insulators other than silica lay 0.5 eV too low on silicon, on average, and 0.5 eV too high on germanium. Barriers for holes were 0.7 eV too high on average, and Al₂O₃'s and HfO₂'s on silicon 0.9 to 2.3 eV too high. Nine of the alloy channels weren't compared, SiGe among them. The channel's gap, which the barrier for electrons subtracts, is unchecked, as are the density, the permittivity and the bonds.", "properties": {}}, "caveats": ["The potential feels no long-range field, and it sets where the ions near the interface end up, and so the interface's dipole. Melting eight pairs again in r²SCAN moved their mean barriers by up to 0.7 eV, and the standard errors leave that out.", "A stack has a gap if r²SCAN gives it over 0.3 eV at its one k-point. The others are averaged in, and the mean is unsound if they are the majority.", "By our own rule, a cell is partly crystallised if its cations' strongest Bragg peak is over half a perfect crystal's. Glassy ones have 0.15 to 0.4 of it, and some lie between.", "The hybrid's gaps of these glasses can miss those of real films by about 2 eV either way. Silica's is 9.9 eV against a measured 8.9 (Afanas'ev and Stesmans, 2000)."], "this_stack": {"electron_barrier_ev": 1.209, "hole_barrier_ev": 2.277, "r2scan_gap_at_one_k_point_ev": 1.661}, "mean_of_all_stacks": {"electron_barrier_ev": 0.835, "hole_barrier_ev": 2.652, "percent_with_a_gap": 100.0}, "partly_crystallised": false, "strongest_bragg_peak_of_the_cations": 0.201, "mean_atom_of_the_channel_faces": {"bonds_to_insulator_anions": 2.0, "bonds_to_insulator_cations": 0.125, "bonds_along_the_face": 0.0, "share_with_under_four_bonds": 0.062}, "largest_force_left_ev_angstrom": 0.071, "quench_ps": 13.8, "structure_from_learned_potential": {"lattice_angstrom": [[11.336, 0.0, 0.0], [0.0, 11.336, 0.0], [0.0, 0.0, 33.023]], "sites_fractional": [["Ga", 0.9946, 0.9951, 0.4212], ["Ga", 0.1975, 0.2236, 0.4348], ["Ga", 0.0176, 0.5382, 0.4233], ["Ga", 0.2383, 0.7305, 0.4302], ["Ga", 0.5054, 0.03, 0.4303], ["Ga", 0.7368, 0.2341, 0.4193], ["Ga", 0.5034, 0.4865, 0.443], ["Ga", 0.7739, 0.7691, 0.4314], ["As", 0.1177, 0.375, 0.388], ["As", 0.3597, 0.1347, 0.3894], ["As", 0.1381, 0.876, 0.3853], ["As", 0.3765, 0.6091, 0.3919], ["As", 0.6254, 0.3893, 0.3876], ["As", 0.8716, 0.1191, 0.3798], ["As", 0.6174, 0.8748, 0.3911], ["As", 0.8768, 0.6411, 0.3817], ["Ga", 0.9989, 0.2526, 0.3422], ["Ga", 0.2551, 0.0042, 0.3429], ["Ga", 0.0075, 0.7574, 0.3417], ["Ga", 0.2501, 0.4956, 0.3447], ["Ga", 0.4978, 0.2566, 0.3456], ["Ga", 0.7408, 0.9911, 0.3425], ["Ga", 0.4964, 0.7458, 0.3466], ["Ga", 0.7534, 0.5054, 0.3431], ["As", 0.125, 0.125, 0.3004], ["As", 0.375, 0.375, 0.3004], ["As", 0.125, 0.625, 0.3004], ["As", 0.375, 0.875, 0.3004], ["As", 0.625, 0.125, 0.3004], ["As", 0.875, 0.375, 0.3004], ["As", 0.625, 0.625, 0.3004], ["As", 0.875, 0.875, 0.3004], ["Ga", 0.0, 0.0, 0.2575], ["Ga", 0.25, 0.25, 0.2575], ["Ga", 0.0, 0.5, 0.2575], ["Ga", 0.25, 0.75, 0.2575], ["Ga", 0.5, 0.0, 0.2575], ["Ga", 0.75, 0.25, 0.2575], ["Ga", 0.5, 0.5, 0.2575], ["Ga", 0.75, 0.75, 0.2575], ["As", 0.125, 0.375, 0.2146], ["As", 0.375, 0.125, 0.2146], ["As", 0.125, 0.875, 0.2146], ["As", 0.375, 0.625, 0.2146], ["As", 0.625, 0.375, 0.2146], ["As", 0.875, 0.125, 0.2146], ["As", 0.625, 0.875, 0.2146], ["As", 0.875, 0.625, 0.2146], ["Ga", 0.0, 0.25, 0.1716], ["Ga", 0.25, 0.0, 0.1716], ["Ga", 0.0, 0.75, 0.1716], ["Ga", 0.25, 0.5, 0.1716], ["Ga", 0.5, 0.25, 0.1716], ["Ga", 0.75, 0.0, 0.1716], ["Ga", 0.5, 0.75, 0.1716], ["Ga", 0.75, 0.5, 0.1716], ["As", 0.125, 0.125, 0.1287], ["As", 0.375, 0.375, 0.1287], ["As", 0.125, 0.625, 0.1287], ["As", 0.375, 0.875, 0.1287], ["As", 0.625, 0.125, 0.1287], ["As", 0.875, 0.375, 0.1287], ["As", 0.625, 0.625, 0.1287], ["As", 0.875, 0.875, 0.1287], ["Ga", 0.0022, 0.9986, 0.0866], ["Ga", 0.2503, 0.2473, 0.0824], ["Ga", 0.0031, 0.5043, 0.0837], ["Ga", 0.2465, 0.7488, 0.0857], ["Ga", 0.5013, 0.0056, 0.0836], ["Ga", 0.7428, 0.2537, 0.0869], ["Ga", 0.5049, 0.4962, 0.088], ["Ga", 0.7546, 0.7454, 0.084], ["As", 0.1235, 0.3758, 0.0384], ["As", 0.3872, 0.1353, 0.0349], ["As", 0.1116, 0.8656, 0.041], ["As", 0.3826, 0.6206, 0.0474], ["As", 0.6241, 0.3802, 0.042], ["As", 0.8747, 0.131, 0.0496], ["As", 0.636, 0.8829, 0.0405], ["As", 0.882, 0.628, 0.0384], ["Ga", 0.9766, 0.2547, 0.0005], ["Ga", 0.2771, 0.9631, 0.0125], ["Ga", 0.9639, 0.7758, 0.9878], ["Ga", 0.2781, 0.4845, 0.0023], ["Ga", 0.5002, 0.2999, 0.987], ["Ga", 0.7774, 0.005, 0.0011], ["Ga", 0.4967, 0.7606, 0.0063], ["Ga", 0.7725, 0.48, 0.9981], ["O", 0.6687, 0.1999, 0.7881], ["O", 0.2098, 0.0795, 0.5266], ["O", 0.9924, 0.85, 0.7346], ["O", 0.0627, 0.2656, 0.613], ["Al", 0.6158, 0.6225, 0.9265], ["Ti", 0.2472, 0.7144, 0.6894], ["O", 0.9064, 0.1608, 0.664], ["O", 0.1799, 0.6639, 0.6436], ["Al", 0.0072, 0.9026, 0.849], ["O", 0.5022, 0.352, 0.4752], ["O", 0.896, 0.8818, 0.4446], ["O", 0.2236, 0.0858, 0.6258], ["O", 0.3711, 0.3872, 0.9681], ["O", 0.907, 0.2086, 0.9109], ["O", 0.5105, 0.2227, 0.7249], ["Ti", 0.6402, 0.8953, 0.6526], ["O", 0.0973, 0.4763, 0.8026], ["O", 0.8828, 0.8051, 0.8583], ["Ti", 0.1645, 0.1099, 0.8161], ["O", 0.4448, 0.1902, 0.5432], ["O", 0.8946, 0.9191, 0.9747], ["O", 0.9623, 0.7288, 0.6169], ["Ti", 0.8348, 0.2347, 0.5118], ["Ti", 0.9429, 0.063, 0.9354], ["O", 0.7985, 0.9054, 0.6431], ["Ti", 0.3268, 0.4644, 0.9105], ["O", 0.8686, 0.0602, 0.5024], ["Ti", 0.889, 0.5876, 0.6446], ["O", 0.7494, 0.0102, 0.7329], ["O", 0.9199, 0.3757, 0.8344], ["Ti", 0.632, 0.6948, 0.5061], ["O", 0.4465, 0.0597, 0.4831], ["O", 0.7919, 0.1129, 0.8448], ["O", 0.2736, 0.6557, 0.81], ["O", 0.0109, 0.6809, 0.7897], ["O", 0.6797, 0.7286, 0.8935], ["O", 0.5007, 0.7006, 0.9533], ["O", 0.9277, 0.7002, 0.5047], ["O", 0.0045, 0.5121, 0.6091], ["O", 0.4997, 0.8002, 0.7602], ["O", 0.4207, 0.2153, 0.7939], ["O", 0.7402, 0.6182, 0.4613], ["Ti", 0.9913, 0.3593, 0.5786], ["O", 0.2303, 0.2786, 0.822], ["Ti", 0.4494, 0.3106, 0.5819], ["O", 0.7128, 0.5898, 0.5385], ["O", 0.8334, 0.275, 0.4616], ["O", 0.1869, 0.6305, 0.73], ["O", 0.9477, 0.4785, 0.4677], ["O", 0.3423, 0.6249, 0.8911], ["O", 0.006, 0.7144, 0.9411], ["O", 0.2544, 0.5773, 0.9567], ["Ti", 0.5241, 0.1771, 0.6699], ["O", 0.1189, 0.6903, 0.5518], ["O", 0.1031, 0.7821, 0.8624], ["Al", 0.1487, 0.612, 0.7809], ["O", 0.5641, 0.6733, 0.8297], ["O", 0.0836, 0.105, 0.4549], ["O", 0.7688, 0.7776, 0.7663], ["Al", 0.7662, 0.2517, 0.9375], ["O", 0.3288, 0.8619, 0.6394], ["O", 0.3562, 0.8392, 0.9886], ["O", 0.5811, 0.4043, 0.5779], ["O", 0.531, 0.018, 0.7723], ["O", 0.774, 0.0998, 0.9555], ["O", 0.3417, 0.6902, 0.5691], ["Ti", 0.0979, 0.9596, 0.7413], ["Ti", 0.5443, 0.2094, 0.4939], ["O", 0.5431, 0.1595, 0.8607], ["O", 0.2429, 0.0718, 0.7661], ["Ti", 0.4149, 0.8218, 0.593], ["O", 0.3771, 0.832, 0.8367], ["O", 0.321, 0.3862, 0.5671], ["O", 0.678, 0.2141, 0.5237], ["Ti", 0.0625, 0.0796, 0.5124], ["Ti", 0.6182, 0.5276, 0.8032], ["O", 0.8589, 0.4364, 0.6751], ["O", 0.2277, 0.8712, 0.712], ["O", 0.846, 0.3404, 0.9766], ["Ti", 0.7238, 0.7583, 0.8438], ["O", 0.822, 0.2583, 0.7292], ["Ti", 0.7291, 0.4573, 0.5777], ["Ti", 0.4117, 0.105, 0.754], ["Ti", 0.6602, 0.8933, 0.7571], ["O", 0.6673, 0.2651, 0.6737], ["O", 0.3855, 0.0731, 0.6943], ["O", 0.0368, 0.1995, 0.8406], ["O", 0.078, 0.9669, 0.8074], ["O", 0.9898, 0.2156, 0.5364], ["O", 0.7364, 0.3174, 0.8873], ["O", 0.67, 0.9087, 0.8205], ["Al", 0.3634, 0.0588, 0.5296], ["O", 0.4398, 0.2565, 0.6325], ["O", 0.8751, 0.6565, 0.695], ["O", 0.5644, 0.8112, 0.6153], ["Ti", 0.2695, 0.9883, 0.6683], ["Ti", 0.2348, 0.4073, 0.5204], ["O", 0.4004, 0.3288, 0.8857], ["O", 0.0427, 0.1336, 0.9707], ["O", 0.617, 0.8275, 0.7021], ["Ti", 0.4356, 0.717, 0.8008], ["Ti", 0.0682, 0.1108, 0.635], ["O", 0.8414, 0.408, 0.5348], ["O", 0.5853, 0.0444, 0.6487], ["Ti", 0.8583, 0.9008, 0.5038], ["O", 0.6497, 0.5861, 0.6997], ["O", 0.8701, 0.5524, 0.7597], ["Ti", 0.5314, 0.6772, 0.7187], ["O", 0.5136, 0.766, 0.5319], ["Ti", 0.5781, 0.3525, 0.8879], ["O", 0.2991, 0.5404, 0.5002], ["Ti", 0.385, 0.2052, 0.846], ["Ti", 0.6499, 0.0827, 0.8263], ["Ti", 0.3337, 0.7186, 0.9434], ["O", 0.4947, 0.5805, 0.766], ["O", 0.763, 0.5931, 0.8257], ["O", 0.005, 0.0021, 0.6], ["O", 0.5733, 0.4126, 0.8338], ["O", 0.392, 0.9482, 0.5634], ["Ti", 0.9249, 0.5335, 0.8188], ["O", 0.7186, 0.5739, 0.9599], ["Ti", 0.8734, 0.1107, 0.7183], ["Al", 0.8785, 0.2384, 0.8586], ["O", 0.9702, 0.5762, 0.8679], ["Al", 0.9098, 0.717, 0.7483], ["O", 0.2659, 0.7765, 0.4855], ["O", 0.9994, 0.0948, 0.7481], ["O", 0.7562, 0.5697, 0.6167], ["O", 0.0379, 0.9065, 0.5101], ["Al", 0.9835, 0.7118, 0.8902], ["O", 0.1043, 0.6566, 0.4509], ["O", 0.6032, 0.2772, 0.9453], ["O", 0.1914, 0.4236, 0.8878], ["Ti", 0.6626, 0.2744, 0.7424], ["O", 0.538, 0.4956, 0.9089], ["O", 0.105, 0.0293, 0.6842], ["O", 0.509, 0.6141, 0.4787], ["O", 0.6183, 0.146, 0.4452], ["Al", 0.0915, 0.6447, 0.6018], ["O", 0.6744, 0.4305, 0.7567], ["O", 0.825, 0.3353, 0.6045], ["Ti", 0.0858, 0.7458, 0.5042], ["Ti", 0.7813, 0.5112, 0.7181], ["O", 0.0044, 0.988, 0.8933], ["O", 0.2741, 0.8265, 0.913], ["Ti", 0.903, 0.878, 0.6044], ["O", 0.0913, 0.4302, 0.5419], ["O", 0.404, 0.6676, 0.6887], ["Ti", 0.8489, 0.5568, 0.4981], ["Ti", 0.1076, 0.3593, 0.8413], ["O", 0.8254, 0.8705, 0.5572], ["O", 0.2354, 0.2941, 0.4819], ["Ti", 0.3713, 0.6798, 0.5159], ["Al", 0.8162, 0.2911, 0.6573], ["O", 0.2824, 0.0809, 0.8516], ["Ti", 0.2644, 0.7512, 0.861], ["O", 0.7137, 0.8295, 0.485]]}, "structure_after_r2scan": {"lattice_angstrom": [[11.336, 0.0, 0.0], [0.0, 11.336, 0.0], [0.0, 0.0, 33.023]], "sites_fractional": [["Ga", 0.9955, 0.9926, 0.4219], ["Ga", 0.201, 0.222, 0.4355], ["Ga", 0.02, 0.5361, 0.4237], ["Ga", 0.2401, 0.7295, 0.4306], ["Ga", 0.5072, 0.0288, 0.4305], ["Ga", 0.7386, 0.2324, 0.4196], ["Ga", 0.5068, 0.4844, 0.443], ["Ga", 0.7757, 0.7661, 0.4319], ["As", 0.1198, 0.3733, 0.3885], ["As", 0.3614, 0.1333, 0.3896], ["As", 0.1393, 0.8748, 0.3858], ["As", 0.3777, 0.6075, 0.3924], ["As", 0.6272, 0.3879, 0.3878], ["As", 0.8728, 0.117, 0.3803], ["As", 0.6187, 0.873, 0.3919], ["As", 0.8787, 0.6392, 0.3822], ["Ga", 0.9991, 0.2522, 0.3426], ["Ga", 0.2552, 0.004, 0.3429], ["Ga", 0.0077, 0.7571, 0.3419], ["Ga", 0.2502, 0.4954, 0.3448], ["Ga", 0.4982, 0.256, 0.3457], ["Ga", 0.7406, 0.9903, 0.3428], ["Ga", 0.4963, 0.7451, 0.3468], ["Ga", 0.7542, 0.5055, 0.3431], ["As", 0.125, 0.125, 0.3004], ["As", 0.375, 0.375, 0.3004], ["As", 0.125, 0.625, 0.3004], ["As", 0.375, 0.875, 0.3004], ["As", 0.625, 0.125, 0.3004], ["As", 0.875, 0.375, 0.3004], ["As", 0.625, 0.625, 0.3004], ["As", 0.875, 0.875, 0.3004], ["Ga", 0.0, 0.0, 0.2575], ["Ga", 0.25, 0.25, 0.2575], ["Ga", 0.0, 0.5, 0.2575], ["Ga", 0.25, 0.75, 0.2575], ["Ga", 0.5, 0.0, 0.2575], ["Ga", 0.75, 0.25, 0.2575], ["Ga", 0.5, 0.5, 0.2575], ["Ga", 0.75, 0.75, 0.2575], ["As", 0.125, 0.375, 0.2146], ["As", 0.375, 0.125, 0.2146], ["As", 0.125, 0.875, 0.2146], ["As", 0.375, 0.625, 0.2146], ["As", 0.625, 0.375, 0.2146], ["As", 0.875, 0.125, 0.2146], ["As", 0.625, 0.875, 0.2146], ["As", 0.875, 0.625, 0.2146], ["Ga", 0.0, 0.25, 0.1716], ["Ga", 0.25, 0.0, 0.1716], ["Ga", 0.0, 0.75, 0.1716], ["Ga", 0.25, 0.5, 0.1716], ["Ga", 0.5, 0.25, 0.1716], ["Ga", 0.75, 0.0, 0.1716], ["Ga", 0.5, 0.75, 0.1716], ["Ga", 0.75, 0.5, 0.1716], ["As", 0.125, 0.125, 0.1287], ["As", 0.375, 0.375, 0.1287], ["As", 0.125, 0.625, 0.1287], ["As", 0.375, 0.875, 0.1287], ["As", 0.625, 0.125, 0.1287], ["As", 0.875, 0.375, 0.1287], ["As", 0.625, 0.625, 0.1287], ["As", 0.875, 0.875, 0.1287], ["Ga", 0.0027, 0.9979, 0.0865], ["Ga", 0.251, 0.2454, 0.0826], ["Ga", 0.004, 0.5021, 0.0844], ["Ga", 0.2461, 0.7485, 0.0856], ["Ga", 0.5019, 0.004, 0.0836], ["Ga", 0.7432, 0.2529, 0.0868], ["Ga", 0.506, 0.4949, 0.0879], ["Ga", 0.7553, 0.7439, 0.0842], ["As", 0.1208, 0.3708, 0.0391], ["As", 0.3868, 0.1319, 0.0346], ["As", 0.1102, 0.8632, 0.0407], ["As", 0.3802, 0.6173, 0.0478], ["As", 0.6238, 0.3779, 0.0415], ["As", 0.873, 0.128, 0.0495], ["As", 0.6351, 0.8798, 0.0406], ["As", 0.8832, 0.6249, 0.0395], ["Ga", 0.9737, 0.2512, 0.0001], ["Ga", 0.2762, 0.9599, 0.0119], ["Ga", 0.9622, 0.7718, 0.9883], ["Ga", 0.2758, 0.479, 0.0038], ["Ga", 0.4972, 0.2941, 0.9873], ["Ga", 0.7757, 0.001, 0.001], ["Ga", 0.4945, 0.7564, 0.0073], ["Ga", 0.7737, 0.4781, 0.9987], ["O", 0.6608, 0.2016, 0.7923], ["O", 0.2134, 0.076, 0.5271], ["O", 0.9945, 0.8426, 0.7358], ["O", 0.0641, 0.2579, 0.6141], ["Al", 0.6223, 0.6259, 0.9288], ["Ti", 0.2468, 0.7054, 0.691], ["O", 0.9106, 0.1577, 0.6673], ["O", 0.1803, 0.6596, 0.6444], ["Al", 0.009, 0.8957, 0.85], ["O", 0.5063, 0.3509, 0.4763], ["O", 0.8982, 0.8784, 0.4455], ["O", 0.2278, 0.081, 0.6278], ["O", 0.3674, 0.3824, 0.9686], ["O", 0.9054, 0.2027, 0.9108], ["O", 0.5144, 0.2152, 0.7265], ["Ti", 0.6413, 0.8894, 0.6532], ["O", 0.0944, 0.4683, 0.8039], ["O", 0.8834, 0.7995, 0.8584], ["Ti", 0.165, 0.1041, 0.8167], ["O", 0.4485, 0.186, 0.5441], ["O", 0.8926, 0.9148, 0.9751], ["O", 0.9632, 0.7209, 0.6176], ["Ti", 0.8373, 0.229, 0.5119], ["Ti", 0.9423, 0.0581, 0.9355], ["O", 0.8005, 0.8983, 0.645], ["Ti", 0.3112, 0.4539, 0.9121], ["O", 0.8709, 0.0565, 0.503], ["Ti", 0.8927, 0.5776, 0.6453], ["O", 0.752, 0.0079, 0.7361], ["O", 0.9168, 0.3667, 0.8347], ["Ti", 0.6348, 0.6894, 0.5068], ["O", 0.449, 0.0582, 0.4833], ["O", 0.7876, 0.102, 0.8455], ["O", 0.2734, 0.6463, 0.8111], ["O", 0.0111, 0.6724, 0.7907], ["O", 0.6819, 0.7304, 0.8948], ["O", 0.4996, 0.6952, 0.9541], ["O", 0.9294, 0.696, 0.5051], ["O", 0.0078, 0.5052, 0.6102], ["O", 0.4995, 0.7961, 0.7618], ["O", 0.417, 0.2126, 0.7949], ["O", 0.7435, 0.6133, 0.4619], ["Ti", 0.995, 0.3501, 0.5786], ["O", 0.2246, 0.2707, 0.8222], ["Ti", 0.4536, 0.3041, 0.5835], ["O", 0.7149, 0.5818, 0.5387], ["O", 0.8351, 0.2728, 0.462], ["O", 0.1862, 0.6202, 0.7313], ["O", 0.9532, 0.4742, 0.4684], ["O", 0.3379, 0.6101, 0.8922], ["O", 0.0025, 0.7085, 0.9416], ["O", 0.2469, 0.5701, 0.9581], ["Ti", 0.5289, 0.1708, 0.6717], ["O", 0.1197, 0.6858, 0.5524], ["O", 0.102, 0.7726, 0.8635], ["Al", 0.1485, 0.6024, 0.7822], ["O", 0.5626, 0.6675, 0.8313], ["O", 0.0859, 0.1032, 0.4556], ["O", 0.7703, 0.7705, 0.7658], ["Al", 0.7643, 0.2465, 0.9374], ["O", 0.3337, 0.8586, 0.6395], ["O", 0.353, 0.8326, 0.9891], ["O", 0.5862, 0.3942, 0.5789], ["O", 0.5336, 0.0146, 0.7746], ["O", 0.7725, 0.0956, 0.9556], ["O", 0.3436, 0.6883, 0.5695], ["Ti", 0.101, 0.9515, 0.7426], ["Ti", 0.5468, 0.2079, 0.4942], ["O", 0.5353, 0.1464, 0.8619], ["O", 0.2461, 0.0621, 0.7674], ["Ti", 0.4186, 0.8176, 0.5929], ["O", 0.3745, 0.824, 0.8386], ["O", 0.3283, 0.3842, 0.5684], ["O", 0.681, 0.213, 0.5239], ["Ti", 0.0662, 0.0758, 0.5124], ["Ti", 0.6164, 0.5228, 0.8041], ["O", 0.8595, 0.4268, 0.6764], ["O", 0.2302, 0.8615, 0.7126], ["O", 0.8433, 0.3372, 0.9763], ["Ti", 0.7233, 0.7529, 0.8446], ["O", 0.8273, 0.2507, 0.7365], ["Ti", 0.7333, 0.4507, 0.5775], ["Ti", 0.4133, 0.0998, 0.7555], ["Ti", 0.6633, 0.888, 0.7582], ["O", 0.6754, 0.2548, 0.6768], ["O", 0.3907, 0.0652, 0.696], ["O", 0.0318, 0.1887, 0.8405], ["O", 0.0813, 0.9572, 0.8083], ["O", 0.9926, 0.2103, 0.5373], ["O", 0.7341, 0.3076, 0.8866], ["O", 0.6696, 0.8996, 0.8207], ["Al", 0.3674, 0.0557, 0.5298], ["O", 0.4448, 0.2522, 0.6348], ["O", 0.8817, 0.6481, 0.6954], ["O", 0.5679, 0.8037, 0.6159], ["Ti", 0.2742, 0.9814, 0.6696], ["Ti", 0.2413, 0.4029, 0.5216], ["O", 0.3997, 0.3313, 0.8863], ["O", 0.0414, 0.1299, 0.9708], ["O", 0.6153, 0.8261, 0.7032], ["Ti", 0.4348, 0.7116, 0.8021], ["Ti", 0.0723, 0.1041, 0.6373], ["O", 0.8481, 0.4034, 0.5356], ["O", 0.5881, 0.0389, 0.649], ["Ti", 0.8613, 0.8965, 0.5047], ["O", 0.6529, 0.5859, 0.7016], ["O", 0.8708, 0.545, 0.7604], ["Ti", 0.5312, 0.6751, 0.72], ["O", 0.5175, 0.7607, 0.5331], ["Ti", 0.5781, 0.3541, 0.8895], ["O", 0.3, 0.5379, 0.501], ["Ti", 0.3837, 0.202, 0.8473], ["Ti", 0.6439, 0.075, 0.8272], ["Ti", 0.3322, 0.7083, 0.945], ["O", 0.4944, 0.5769, 0.7666], ["O", 0.7612, 0.5884, 0.8261], ["O", 0.008, 0.9935, 0.6035], ["O", 0.5691, 0.4078, 0.8341], ["O", 0.3963, 0.9446, 0.5634], ["Ti", 0.9237, 0.5271, 0.8192], ["O", 0.7243, 0.5862, 0.964], ["Ti", 0.8772, 0.1082, 0.7213], ["Al", 0.8716, 0.23, 0.8588], ["O", 0.9652, 0.5689, 0.8687], ["Al", 0.9122, 0.7095, 0.7487], ["O", 0.2695, 0.7737, 0.486], ["O", 0.0065, 0.0881, 0.7497], ["O", 0.7589, 0.5598, 0.6176], ["O", 0.0411, 0.9029, 0.5102], ["Al", 0.9799, 0.7047, 0.8908], ["O", 0.1064, 0.6549, 0.4513], ["O", 0.601, 0.2745, 0.9454], ["O", 0.1775, 0.4073, 0.8902], ["Ti", 0.6655, 0.2679, 0.7452], ["O", 0.5582, 0.4964, 0.9096], ["O", 0.1103, 0.0227, 0.686], ["O", 0.5107, 0.6115, 0.4792], ["O", 0.6198, 0.1444, 0.4452], ["Al", 0.0932, 0.6387, 0.6023], ["O", 0.6747, 0.4261, 0.7574], ["O", 0.8283, 0.3264, 0.6045], ["Ti", 0.0872, 0.7411, 0.5045], ["Ti", 0.7812, 0.5046, 0.7189], ["O", 0.0068, 0.9818, 0.894], ["O", 0.2718, 0.8144, 0.9141], ["Ti", 0.9046, 0.8704, 0.6061], ["O", 0.0981, 0.4231, 0.5434], ["O", 0.4046, 0.6629, 0.6896], ["Ti", 0.8521, 0.5512, 0.4982], ["Ti", 0.0991, 0.3478, 0.8419], ["O", 0.8301, 0.8668, 0.5583], ["O", 0.2424, 0.2901, 0.4829], ["Ti", 0.3739, 0.6768, 0.5159], ["Al", 0.8194, 0.2836, 0.6567], ["O", 0.2807, 0.0779, 0.8535], ["Ti", 0.2628, 0.7401, 0.8625], ["O", 0.717, 0.8243, 0.4861]]}, "definitions": "The barrier for holes is the channel's valence edge less the insulator's, and that for electrons is the insulator's conduction edge less the channel's. By our own rule, the glass's valence edge passes over one filled level for every 20 anions, which in oxides usually puts it 0.2 to 0.7 eV under the highest, and with nitrogen can put it further. Its conduction edge passes over up to as many empty levels that are spread over fewer than ten atoms.", "run_times": ["r²SCAN and HSE06 on the channel's crystal in our DFT code (8 atoms): 46 s on 16 vCPUs (Intel Xeon).", "melt, quench and vibrations of the glass with PET-MAD, 6 runs (116 atoms): 2,775 to 2,867 s each on 4 vCPUs (AMD EPYC).", "r²SCAN relaxation of the glass in our DFT code, 6 runs (116 atoms): 217 to 786 s each on 16 vCPUs (AMD EPYC, Intel Xeon).", "levels of the glass in our DFT code, once with HSE06 and twice with dielectric-dependent PBE0, 6 runs (116 atoms): 371 to 501 s each on 16 vCPUs (AMD EPYC, Intel Xeon).", "melt and quench of the insulator on the channel with PET-MAD, 10 runs (245 atoms): 819 to 1,539 s each on 16 vCPUs (AMD EPYC, Intel Xeon).", "r²SCAN relaxation of the stack in our DFT code, 10 runs (245 atoms): 288 to 1,048 s each on 16 vCPUs (AMD EPYC, Intel Xeon)."]}